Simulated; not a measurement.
{"formula": "Mg2Pd3Zn4", "space_group": "C2/m", "property": "relaxed structure and formation energy", "method": {"name": "r²SCAN", "program": "dft", "known_error": "On alloys and other crystals with few anions or none in our tests, it missed measured formation enthalpies by 0.05 eV per atom and volumes by 1.5% on average. Its competing phases and elements may have used any of our builds. Put on one zero, their energies agreed within 0.13 meV per atom in nine of ten, but about one magnetic run in fifty ended in another state."}, "notes": ["A learned potential took the relaxation's first steps, and DFT finished it. No distortion of lower symmetry was looked for, except any that an order of spins or orbitals brings, so the crystal may be unstable against one.", "The hull is built from a list of measured and predicted phases of these elements, in the same method. Most of those were relaxed by a learned potential and then loosely by DFT, which in a few left the potential's cell as it was.", "In our tests the cohesive energies of 22 transition metals missed by 0.4 eV per atom on average, and a compound carries its elements' errors in proportion.", "The states at the Fermi level are averaged over about 0.1 eV.", "A label such as Pd1 counts that element's sites, in the structure's order.", "The formation energy is relative to hcp Mg, fcc Pd (ferromagnetic in r²SCAN, unlike the real metal; the moments lower that metal by about 10 meV per Pd atom) and hcp Zn.", "Our list of phases has no other structure of this formula, so none was compared."], "values": {"formation_energy_eV_per_atom": -0.477, "energy_above_hull_meV_per_atom": 43, "cohesive_energy_eV_per_atom": 2.88, "band_gap_eV": 0.0, "states_at_fermi_level_per_eV_per_atom": 0.27, "unenhanced_sommerfeld_coefficient_mJ_per_K2_per_mol_of_atoms": 0.64, "density_g_per_cm3": 7.85, "volume_Å3_per_atom": 14.79, "magnetic_order": "none", "dimensions_of_bonding": 3, "is_polar": false, "nearest_neighbours_Å": {"Zn–Zn": 2.58, "Mg–Pd": 2.62, "Pd–Zn": 2.64}, "neighbours": {"Mg": "5 Pd (2 at 2.62, 2 at 2.70 and 1 at 2.78 Å) and 7 Zn at 2.77 to 2.87 Å [cuboctahedron]", "Pd1": "4 Mg at 2.70 Å and 8 Zn (2 at 2.76, 2 at 2.82 and 4 at 2.84 Å) [cuboctahedron]", "Pd2": "3 Mg (2 at 2.62 and 1 at 2.78 Å), 6 Zn at 2.64 to 2.78 Å and 3 Pd (1 at 2.81 and 2 at 2.93 Å) [cuboctahedron]", "Zn1": "3 Zn (1 at 2.58 and 2 at 2.77 Å), 6 Pd at 2.68 to 2.82 Å and 3 Mg (2 at 2.80 and 1 at 2.87 Å) [cuboctahedron]", "Zn2": "4 Pd (1 at 2.64, 1 at 2.76 and 2 at 2.84 Å), 4 Zn (2 at 2.66 and 2 at 2.77 Å) and 4 Mg (1 at 2.77, 1 at 2.79 and 2 at 2.87 Å) [cuboctahedron]"}, "shortest_distances_of_other_pairs_Å": {"Mg–Mg": 3.73}, "lowest_mixture_of_other_formulas": [{"formula": "Mg2PdZn3", "space_group": "R-3m", "share_of_atoms": 0.5, "formation_energy_eV_per_atom": -0.409, "structure_is_from": "Alexandria"}, {"formula": "MgPd4Zn3", "space_group": "P4/mmm", "share_of_atoms": 0.444, "formation_energy_eV_per_atom": -0.634, "structure_is_from": "Alexandria"}, {"formula": "PdZn", "space_group": "P4/mmm", "share_of_atoms": 0.056, "formation_energy_eV_per_atom": -0.596, "structure_is_from": "the Materials Project"}], "energy_above_that_mixture_meV_per_atom": 43}, "structure": {"cell": {"a": 9.07, "b": 3.902, "c": 8.212, "beta": 113.64}, "sites": [["Mg", "4i", 0.3368, 0, 0.772], ["Pd", "2a", 0, 0, 0], ["Pd", "4i", 0.331, 0, 0.4304], ["Zn", "4i", 0.0073, 0, 0.346], ["Zn", "4i", 0.3306, 0, 0.1092]], "relaxed_in": "r²SCAN", "before_relaxation": {"source": "a calculated one from the Alexandria database", "space_group": "C2/m", "cell": {"a": 9.202, "b": 3.896, "c": 8.372, "beta": 113.44}, "sites": [["Mg", "4i", 0.3364, 0, 0.7717], ["Pd", "2a", 0, 0, 0], ["Pd", "4i", 0.331, 0, 0.431], ["Zn", "4i", 0.0069, 0, 0.3461], ["Zn", "4i", 0.3317, 0, 0.1101]]}}, "notes_on_the_results": {"notes": ["No lower state came from starting with parallel spins."]}, "run_times": {"relaxation_and_ground_state": ["The learned potential PET-MAD, first guess at the structure, which DFT may not use (9 atoms): 12 s on 4 vCPUs (AMD EPYC).", "r²SCAN single point, 4 runs (9 atoms): from 10 s (240 k-points, light settings) to 19 s (240 k-points, spin-polarised, light settings) on 4 vCPUs (AMD EPYC), summing to 58 s.", "r²SCAN single point (9 atoms, 720 k-points): 11 s on 16 vCPUs (AMD EPYC).", "r²SCAN relaxation, 2 runs (9 atoms, 5 steps): 12 s (288 k-points) and 16 s (720 k-points) on 16 vCPUs (AMD EPYC).", "r²SCAN single point with band energies (9 atoms, 400 k-points, bands at 432 k-points): 14 s on 16 vCPUs (AMD EPYC).", "Together these used 19 vCPU-minutes."]}}